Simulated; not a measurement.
{"formula": "Rb3Hg2Cl2F5", "space_group": "I4/mmm", "property": "relaxed structure and formation energy", "method": {"name": "r²SCAN", "program": "dft", "known_error": "On oxides and halides in our tests, it missed measured formation enthalpies by 0.07 eV per atom and volumes by 1% on average. Its competing phases and elements may have used any of our builds. Put on one zero, their energies agreed within 0.13 meV per atom in nine of ten, but about one magnetic run in fifty ended in another state."}, "notes": ["A learned potential took the relaxation's first steps, and DFT finished it. No distortion of lower symmetry was looked for, except any that an order of spins or orbitals brings, so the crystal may be unstable against one.", "The values with spin–orbit coupling rest on a further run, with no atom moved. All the others leave it out.", "The hull is built from a list of measured and predicted phases of these elements, in the same method. Most of those were relaxed by a learned potential and then loosely by DFT, which in a few left the potential's cell as it was.", "A label such as Rb1 counts that element's sites, in the structure's order.", "The formation energy is relative to bcc Rb, solid Hg, Cl₂ molecules and F₂ molecules.", "Our list of phases has no other structure of this formula, so none was compared.", "The gap of a halide in r²SCAN is typically 25 to 35% too narrow, by our tests."], "structure": {"cell": {"a": 4.664, "c": 24.227}, "sites": [["Rb", "2a", 0, 0, 0], ["Rb", "4e", 0, 0, 0.1643], ["Hg", "4e", 0, 0, 0.4078], ["Cl", "4e", 0, 0, 0.3038], ["F", "2b", 0, 0, 0.5], ["F", "8g", 0, 0.5, 0.0858]], "relaxed_in": "r²SCAN", "before_relaxation": {"source": "a calculated one from the Alexandria database", "space_group": "I4/mmm", "cell": {"a": 4.756, "c": 24.713}, "sites": [["Rb", "2a", 0, 0, 0], ["Rb", "4e", 0, 0, 0.1655], ["Hg", "4e", 0, 0, 0.4078], ["Cl", "4e", 0, 0, 0.3047], ["F", "2b", 0, 0, 0.5], ["F", "8g", 0, 0.5, 0.0872]]}}, "values": {"formation_energy_eV_per_atom": -2.105, "energy_above_hull_meV_per_atom": 1, "cohesive_energy_eV_per_atom": 2.95, "band_gap_eV": 1.95, "gap_is_direct": false, "least_direct_gap_eV": 3.1, "density_g_per_cm3": 5.19, "volume_Å3_per_atom": 21.96, "magnetic_order": "none", "formation_energy_with_spin_orbit_eV_per_atom": -2.097, "band_gap_with_spin_orbit_eV": 1.86, "least_direct_gap_with_spin_orbit_eV": 3.03, "dimensions_of_bonding": 3, "is_polar": false, "nearest_neighbours_Å": {"Hg–F": 2.23, "Hg–Cl": 2.52, "Rb–F": 3.01}, "neighbours": {"Rb1": "12 F (8 at 3.12 and 4 at 3.30 Å) [RbF₁₂ cuboctahedron]", "Rb2": "4 F at 3.01 Å and 5 Cl (1 at 3.38 and 4 at 3.39 Å)", "Hg": "5 F (1 at 2.23 and 4 at 2.34 Å) and 1 Cl at 2.52 Å [HgF₅Cl octahedron, angles 86 to 94°]", "Cl": "1 Hg at 2.52 Å and 5 Rb (1 at 3.38 and 4 at 3.39 Å)", "F1": "2 Hg at 2.23 Å (180° apart) and 4 Rb at 3.30 Å", "F2": "2 Hg at 2.34 Å (172° apart) and 4 Rb (2 at 3.01 and 2 at 3.12 Å)"}, "shortest_distances_of_other_pairs_Å": {"Rb–Hg": 3.73, "Rb–Rb": 3.98}, "lowest_mixture_of_other_formulas": [{"formula": "Rb2HgCl2F2", "space_group": "I4/mmm", "share_of_atoms": 0.583, "formation_energy_eV_per_atom": -2.057, "structure_is_from": "Alexandria"}, {"formula": "RbHgF3", "space_group": "Pnma", "share_of_atoms": 0.417, "formation_energy_eV_per_atom": -2.174, "structure_is_by_analogy": true}], "energy_above_that_mixture_meV_per_atom": 1}, "notes_on_the_results": {"notes": ["Through its 1 Cl and 5 F, Hg shares corners with 5 Hg (Hg–F–Hg 172 to 180°). That count leaves out Rb.", "The RbHgF₃ in the mixture lies 11 meV per atom below a measured form, which is in space group Pm-3m (COD 1527534).", "The relaxed crystal is itself among the listed phases, one from Alexandria.", "No moments survive from a start with parallel spins.", "The band gap is indirect, from the zone-boundary point k = (0.5, 0.5, 0) to Γ. The least direct gap lies at Γ. Here k is in the reciprocal axes of the conventional cell."]}, "run_times": {"relaxation_and_ground_state": ["The learned potential PET-MAD, first guess at the structure, which DFT may not use (12 atoms): 15 s on 4 vCPUs (Intel Xeon).", "r²SCAN single point, 3 runs (12 atoms): from 4 s (25 k-points) to 12 s (49 k-points, spin-polarised) on 4 vCPUs (Intel Xeon 6975P-C), summing to 25 s.", "r²SCAN relaxation (12 atoms, 49 k-points, 5 steps): 11 s on 4 vCPUs (Intel Xeon).", "r²SCAN single point with band energies, 2 runs (12 atoms, 49 k-points): 11 s (bands at 49 k-points) and 12 s (bands at 15 k-points) on 4 vCPUs (Intel Xeon 6975P-C).", "r²SCAN+SOC single point with band energies (12 atoms, 25 k-points, bands at 9 k-points): 10 s on 4 vCPUs (AMD EPYC 9R45).", "Together these used 5.6 vCPU-minutes."]}}